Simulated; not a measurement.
{"formula": "ZnBeS2", "space_group": "Pmn2_1", "property": "phonon spectrum", "method": {"name": "harmonic phonons by finite displacements in r²SCAN", "program": "The DFT code for the forces and phonopy 4.13 for the interpolation, with our own scripts for the force constants and sums", "known_error": "In our tests of r²SCAN on insulators without moments, the highest optical frequency at Γ, without any longitudinal shift, was typically 1.3% from the measured one (91 crystals) and the entropy at 298 K 1.2% (62), with nine in ten within about 6 and 4%, but one soft polar mode was 30% too low."}, "notes": ["The force constants are from frozen waves at 10 distinct wavevectors, on a superlattice that is at least 12 Å across.", "The LO–TO splitting is from Born charges and ε∞ found by perturbation theory with r²SCAN.", "The optical frequencies at Γ are without the shift of the longitudinal modes.", "The sums over the modes are given whether or not the crystal survives to each temperature, and leave out anharmonicity and thermal expansion.", "An instability between the calculated wavevectors could be missed, as could a weak one to a uniform strain.", "The Debye temperature is that of a Debye spectrum with the same mean frequency, and can lie far from the usual one, which rests on the sound waves.", "The dispersion's lines are in the reciprocal axes of the conventional cell, and run from Γ up to the wave that doubles the primitive cell. A point with * is interpolated, which is least sure for the lowest branches, and can make a real mode imaginary. At ζ = 0 the longitudinal modes have their shift for that direction.", "Wavevectors q are in the reciprocal axes of the conventional cell.", "The remaining notes are on the crystal's structure and ground state.", "The gap in r²SCAN is typically 20 to 30% too narrow, by our tests."], "structure": {"cell": {"a": 3.614, "b": 7.277, "c": 5.126}, "sites": [["Zn", "2a", 0, 0.1368, 0], ["Be", "2a", 0, 0.6152, 0.0033], ["S", "2a", 0, 0.393, 0.2715], ["S", "2a", 0, 0.859, 0.2216]], "relaxed_in": "r²SCAN", "starting_structure": "a calculated one from the Alexandria database"}, "values": {"has_imaginary_modes": false, "highest_frequency_cm-1": 610, "optical_frequencies_at_gamma_cm-1": [89, 117, 126, 148, 192, 205, 224, 279, 302, 315, 318, 318, 339, 341, 353, 433, 476, 503, 544, 558, 584], "highest_longitudinal_frequency_at_gamma_cm-1": 610, "frequencies_at_zone_boundary_cm-1": {"q = (0, 1/2, 0)": [61, 67, 84, 97, 124, 133, 136, 191, 205, 208, 299, 303, 303, 313, 317, 339, 350, 356, 433, 476, 503, 564, 566, 610], "q = (0, 0, 1/2)": [81, 81, 91, 91, 122, 122, 162, 162, 210, 210, 289, 289, 308, 308, 325, 325, 358, 358, 458, 458, 538, 538, 591, 591], "q = (0, 1/2, 1/2)": [81, 81, 98, 98, 133, 133, 162, 162, 222, 222, 282, 282, 308, 308, 325, 325, 354, 354, 458, 458, 540, 540, 582, 582], "q = (1/2, 0, 1/2)": [89, 89, 97, 97, 154, 154, 219, 219, 262, 262, 315, 315, 321, 321, 343, 343, 362, 362, 471, 471, 520, 520, 543, 543], "q = (1/2, 0, 0)": [95, 95, 111, 111, 145, 145, 232, 232, 264, 264, 299, 299, 323, 323, 345, 345, 354, 354, 463, 463, 509, 509, 573, 573], "q = (1/2, 1/2, 1/2)": [99, 99, 121, 121, 154, 154, 226, 226, 254, 254, 311, 311, 323, 323, 348, 348, 358, 358, 469, 469, 502, 502, 554, 554], "q = (1/2, 1/2, 0)": [105, 105, 114, 114, 155, 155, 238, 238, 265, 265, 292, 292, 322, 322, 346, 346, 354, 354, 463, 463, 498, 498, 577, 577]}, "dispersion_cm-1": {"(ζ, 0, 0)": {"ζ = 0": [0, 0, 0, 89, 117, 130, 148, 192, 205, 224, 279, 315, 318, 318, 318, 339, 341, 353, 433, 503, 544, 550, 558, 584], "ζ = 1/8*": [34, 49, 73, 101, 115, 145, 152, 193, 215, 233, 279, 314, 317, 324, 324, 339, 340, 350, 438, 500, 534, 544, 570, 571], "ζ = 1/4*": [64, 87, 107, 113, 122, 140, 193, 204, 225, 262, 284, 314, 316, 328, 331, 337, 344, 350, 444, 492, 517, 533, 561, 578], "ζ = 3/8*": [85, 99, 109, 114, 141, 141, 216, 233, 237, 277, 292, 311, 319, 323, 336, 344, 351, 354, 448, 481, 509, 515, 567, 578], "ζ = 1/2": [95, 95, 111, 111, 145, 145, 232, 232, 264, 264, 299, 299, 323, 323, 345, 345, 354, 354, 463, 463, 509, 509, 573, 573]}, "(0, ζ, 0)": {"ζ = 0": [0, 0, 0, 89, 117, 126, 149, 192, 205, 236, 279, 302, 315, 318, 328, 339, 343, 354, 433, 476, 503, 558, 581, 610], "ζ = 1/8*": [18, 24, 40, 88, 118, 126, 147, 194, 205, 230, 283, 302, 313, 318, 323, 340, 346, 353, 433, 476, 503, 558, 579, 610], "ζ = 1/4*": [34, 48, 78, 83, 118, 125, 144, 198, 205, 218, 290, 302, 310, 317, 318, 342, 349, 352, 433, 476, 503, 559, 575, 610], "ζ = 3/8*": [50, 70, 76, 102, 118, 124, 142, 198, 205, 208, 297, 303, 306, 313, 317, 341, 349, 355, 433, 476, 503, 562, 570, 610], "ζ = 1/2": [61, 67, 84, 97, 124, 133, 136, 191, 205, 208, 299, 303, 303, 313, 317, 339, 350, 356, 433, 476, 503, 564, 566, 610]}, "(0, 0, ζ)": {"ζ = 0": [0, 0, 0, 89, 117, 126, 148, 199, 205, 224, 281, 302, 315, 318, 318, 341, 353, 356, 433, 476, 521, 544, 584, 602], "ζ = 1/8*": [29, 33, 50, 89, 115, 127, 141, 192, 203, 229, 286, 302, 314, 314, 317, 335, 356, 357, 435, 475, 522, 544, 584, 601], "ζ = 1/4*": [55, 63, 87, 90, 114, 126, 131, 181, 195, 235, 293, 301, 303, 314, 316, 329, 355, 361, 440, 472, 527, 544, 586, 598], "ζ = 3/8*": [73, 85, 85, 94, 116, 127, 143, 182, 185, 231, 290, 293, 305, 311, 321, 326, 356, 361, 449, 466, 533, 542, 588, 595], "ζ = 1/2": [81, 81, 91, 91, 122, 122, 162, 162, 210, 210, 289, 289, 308, 308, 325, 325, 358, 358, 458, 458, 538, 538, 591, 591]}}, "density_of_states": {"bin_width_cm-1": 40, "percent_of_modes": [0, 2, 14, 9, 3, 9, 4, 13, 19, 1, 0, 7, 5, 6, 7, 0]}, "mean_frequency_cm-1": 302, "mean_frequency_by_element_cm-1": {"Zn": 158, "Be": 475, "S": 288}, "debye_temperature_of_the_mean_frequency_K": 580, "widest_gap_cm-1": 70, "branch_groups": [{"branches": 18, "range_cm-1": [0, 363], "kinetic_energy_percent": {"S": 62, "Zn": 33}}, {"branches": 6, "range_cm-1": [433, 610], "kinetic_energy_percent": {"Be": 85, "S": 15}}], "zero_point_energy_meV_per_atom": 56.2, "vibrational_free_energy_meV_per_atom": {"50 K": 56, "100 K": 54, "200 K": 44, "298 K": 25, "600 K": -70, "1000 K": -254}, "vibrational_entropy_J_per_K_mol_atoms": {"50 K": 1.5, "100 K": 5.5, "200 K": 14.5, "298 K": 22.0, "600 K": 37.6, "1000 K": 49.9}, "isochoric_heat_capacity_J_per_K_mol_atoms": {"50 K": 3.4, "100 K": 9.0, "200 K": 16.9, "298 K": 20.5, "600 K": 23.6, "1000 K": 24.5}, "isochoric_specific_heat_at_298_K_J_per_g_K": 0.591, "mean_on_site_force_constant_N_per_m": {"Zn": 126, "Be": 127, "S": 176}, "rms_displacement_along_one_axis_at_298_K_Å": {"Zn": 0.094, "Be": 0.091, "S": 0.079}, "rms_displacement_along_one_axis_at_0_K_Å": {"Zn": 0.046, "Be": 0.068, "S": 0.047}, "rms_displacement_by_axis_at_298_K_Å": {"Zn": {"a": 0.095, "b": 0.092, "c": 0.094}, "Be": {"a": 0.093, "b": 0.09, "c": 0.091}, "S": {"a": 0.08, "b": 0.078, "c": 0.08}}}, "ground_state": {"method": "r²SCAN", "program": "dft", "energy_above_hull_meV_per_atom": 25, "magnetic_order": "none"}, "notes_on_the_results": {"notes": ["The zone's boundary is listed only where a wave doubles the cell. The softest mode there has 71% of its kinetic energy on Zn and 29% on S, and moves the atoms mostly along a. Zn moves furthest."]}, "run_times": {"this_property": ["r²SCAN single point, 65 runs: from 8 s (8 atoms, 128 k-points) to 24 s (16 atoms, 64 k-points) on 4 vCPUs (AMD EPYC), summing to 17 min.", "r²SCAN single point, 24 runs (32 atoms, 32 k-points): 10 to 21 s each on 16 vCPUs (AMD EPYC), summing to 5.4 min.", "r²SCAN DFPT permittivity and Born charges with their ground state (8 atoms, 80 k-points, further k-points of its own for the field's response): 31 s on 4 vCPUs (AMD EPYC).", "phonopy, phonon spectrum and thermal properties from given force constants (8 atoms): 2 s on 4 vCPUs (Intel Xeon).", "phonopy, phonon density of states from given force constants (8 atoms): 1 s on 4 vCPUs (Intel Xeon).", "phonopy, phonon dispersion from given force constants (8 atoms): 1 s on 4 vCPUs (Intel Xeon).", "Together these used 2.6 vCPU-hours."]}}